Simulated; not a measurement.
{"material": "amorphous Si₀.₉Ga₀.₁O₁.₆₇N₀.₁₉ on 4H-SiC", "family": "amorphous insulators on GaN and silicon carbide", "design": {"channel": "4H-SiC", "host": "Si", "guest": "Ga", "share": 0.1, "nitrogen": 0.1}, "what": "one cell of amorphous Si₀.₉Ga₀.₁O₁.₆₇N₀.₁₉", "formula": "Ga4N8O68Si37", "method": "Quenched from the melt with the learned potential PET-MAD, which also gave the vibrations, and relaxed with its cell in r²SCAN (our DFT code). The gap with vibrations is from one snapshot, so its difference from the gap at rest is noisy. A gap is at Γ. It passes over one filled level for every 20 anions, and up to as many empty ones that are spread over fewer than ten atoms. The optical permittivity is from r²SCAN in VASP.", "check_against_measurements": {"summary": "Barriers for holes were compared with 18 photoemission values from three groups, mostly of simple oxides on GaN. A change of insulator within one group's values was 0.63 eV off, against 1.03 eV for predicting no change, but among the metal oxides alone it was hardly better than predicting no change. Barriers for electrons failed the same check (1.6 eV off, no better than no change), and oxynitrides, the interface's own dipole and the other properties are unchecked.", "properties": {"barrier for holes": {"bar": "missed, with an error in a change of 0.63 eV, where 0.5 was allowed and predicting no change gives 1.03", "least_change_taken_as_resolved": "0.65 eV"}}, "failed": {"barrier for electrons": "an error in a change of 1.63 eV, against a bar of 0.50 and 1.60 for predicting no change"}}, "known_limit": "Against 12 measured cases on GaN and SiC, ten of this method's conduction edges were within about 0.8 eV, as often high as low. MgO's was about 3 eV too low, and that of an oxide of Al and Ti 1.5 eV too high. So a change in the barrier for electrons between insulators was no better than predicting none.", "caveats": ["By our own rule, a cell is partly crystallised if its cations' strongest Bragg peak is over half a perfect crystal's. Glassy ones have 0.15 to 0.4 of it, and some lie between.", "The hybrid's gaps of these glasses can miss those of real films by about 2 eV either way. Silica's is 9.9 eV against a measured 8.9 (Afanas'ev and Stesmans, 2000), and MgO's barriers on GaN are 2.3 eV for holes and 0.1 for electrons, against a measured 1.2 and 2.8 (Supardan and colleagues, 2019)."], "quench_ps": 13.8, "partly_crystallised": false, "density_g_cm3": 2.366, "optical_permittivity_zz": 2.277, "gap_ev": {"r2scan": 4.07, "hse06": 4.76, "dielectric_dependent_pbe0": 7.376, "dielectric_dependent_pbe0_with_vibrations": 7.644}, "cations": {"Ga": {"anions_around": 4.0, "median_bond_angstrom": 1.89}, "Si": {"anions_around": 3.946, "median_bond_angstrom": 1.618}}, "largest_force_left_ev_angstrom": 0.047, "structure_from_learned_potential": {"lattice_angstrom": [[12.057, 0.0, 0.0], [0.0, 12.057, 0.0], [0.0, 0.0, 12.057]], "sites_fractional": [["O", 0.5413, 0.3612, 0.9014], ["Si", 0.3319, 0.0895, 0.2592], ["O", 0.7496, 0.446, 0.2897], ["O", 0.2463, 0.5408, 0.0125], ["Si", 0.587, 0.8372, 0.0476], ["O", 0.8251, 0.4667, 0.0506], ["Si", 0.1425, 0.4556, 0.016], ["O", 0.88, 0.6757, 0.0004], ["O", 0.422, 0.3198, 0.0723], ["Ga", 0.9821, 0.9769, 0.4684], ["O", 0.2048, 0.5297, 0.5759], ["O", 0.1711, 0.7533, 0.6162], ["N", 0.5011, 0.6258, 0.3385], ["O", 0.8808, 0.033, 0.0398], ["O", 0.3583, 0.6623, 0.1508], ["O", 0.0357, 0.4025, 0.5724], ["O", 0.0308, 0.2175, 0.2289], ["O", 0.1407, 0.3753, 0.1235], ["Si", 0.7787, 0.2475, 0.4855], ["Si", 0.001, 0.34, 0.4627], ["O", 0.1863, 0.7547, 0.0567], ["O", 0.6691, 0.3747, 0.7311], ["O", 0.5478, 0.7129, 0.5578], ["O", 0.3027, 0.6334, 0.73], ["O", 0.182, 0.1549, 0.8188], ["Si", 0.6155, 0.6471, 0.8598], ["Si", 0.8727, 0.7006, 0.4949], ["O", 0.0603, 0.5255, 0.7378], ["Si", 0.8326, 0.3318, 0.0301], ["Ga", 0.575, 0.8721, 0.3046], ["O", 0.7656, 0.7422, 0.562], ["Si", 0.3903, 0.6959, 0.8076], ["O", 0.7322, 0.3628, 0.5285], ["Ga", 0.5794, 0.5043, 0.2773], ["Si", 0.9139, 0.5637, 0.0654], ["O", 0.6639, 0.0333, 0.8755], ["N", 0.7473, 0.2174, 0.3486], ["Si", 0.1079, 0.8307, 0.9808], ["O", 0.0735, 0.0092, 0.1565], ["Si", 0.9433, 0.5787, 0.6971], ["O", 0.3455, 0.2807, 0.8653], ["O", 0.6792, 0.5313, 0.8837], ["O", 0.2461, 0.91, 0.4953], ["Si", 0.3904, 0.9394, 0.7134], ["O", 0.605, 0.732, 0.9616], ["Si", 0.3767, 0.9336, 0.4635], ["O", 0.7544, 0.3198, 0.9199], ["Si", 0.8295, 0.8731, 0.3357], ["N", 0.5699, 0.347, 0.2562], ["Si", 0.063, 0.2624, 0.1042], ["Si", 0.2863, 0.6661, 0.0393], ["O", 0.949, 0.4229, 0.3698], ["O", 0.7159, 0.8117, 0.3344], ["O", 0.7503, 0.2828, 0.1317], ["N", 0.2409, 0.9511, 0.721], ["Si", 0.1975, 0.0245, 0.8308], ["Si", 0.1724, 0.8872, 0.6057], ["O", 0.9203, 0.8138, 0.4255], ["O", 0.3461, 0.719, 0.931], ["O", 0.0481, 0.9369, 0.5948], ["O", 0.0342, 0.5334, 0.0146], ["O", 0.9115, 0.2455, 0.501], ["Si", 0.2175, 0.29, 0.8287], ["O", 0.7216, 0.1308, 0.5268], ["O", 0.1528, 0.3717, 0.91], ["N", 0.4559, 0.8369, 0.4034], ["O", 0.9984, 0.8493, 0.0539], ["Si", 0.6637, 0.3986, 0.8633], ["O", 0.5038, 0.9272, 0.9844], ["O", 0.8407, 0.6108, 0.4008], ["Si", 0.9536, 0.9575, 0.1186], ["Si", 0.5348, 0.0316, 0.9055], ["Si", 0.479, 0.2792, 0.1824], ["N", 0.1714, 0.9654, 0.9542], ["O", 0.6218, 0.0181, 0.3372], ["O", 0.0655, 0.0626, 0.3852], ["O", 0.8457, 0.8567, 0.8706], ["O", 0.1604, 0.1751, 0.0526], ["O", 0.8964, 0.9071, 0.2289], ["Si", 0.7113, 0.314, 0.2534], ["Si", 0.6599, 0.6812, 0.6198], ["Si", 0.4854, 0.6714, 0.1978], ["Si", 0.1311, 0.4484, 0.6524], ["O", 0.8945, 0.6612, 0.7869], ["O", 0.346, 0.6721, 0.5087], ["O", 0.5594, 0.5712, 0.1434], ["O", 0.7028, 0.8968, 0.0701], ["O", 0.4447, 0.0257, 0.8001], ["N", 0.9568, 0.2817, 0.0241], ["O", 0.4248, 0.9699, 0.5873], ["O", 0.1997, 0.3462, 0.7075], ["O", 0.1087, 0.276, 0.4206], ["O", 0.666, 0.709, 0.7502], ["O", 0.0533, 0.7716, 0.8741], ["Si", 0.452, 0.2752, 0.9444], ["Si", 0.1764, 0.0461, 0.0797], ["Ga", 0.7751, 0.9619, 0.954], ["Si", 0.9157, 0.7467, 0.8887], ["O", 0.9187, 0.5744, 0.2031], ["O", 0.2904, 0.0209, 0.1501], ["O", 0.2347, 0.1741, 0.2898], ["O", 0.9605, 0.6463, 0.5791], ["N", 0.5323, 0.8015, 0.1722], ["O", 0.6667, 0.5494, 0.5963], ["O", 0.8543, 0.4795, 0.6768], ["Si", 0.1069, 0.1769, 0.3303], ["Si", 0.7169, 0.0838, 0.3971], ["O", 0.4209, 0.8139, 0.7482], ["O", 0.4416, 0.1622, 0.2242], ["Si", 0.8698, 0.5149, 0.3124], ["Si", 0.7327, 0.4424, 0.6369], ["Si", 0.2573, 0.6492, 0.605], ["Si", 0.4643, 0.7051, 0.4516], ["O", 0.8298, 0.9951, 0.4081], ["O", 0.4925, 0.6119, 0.8182], ["O", 0.496, 0.1502, 0.9626], ["O", 0.3712, 0.0309, 0.3708]]}, "structure_after_r2scan": {"lattice_angstrom": [[12.36, 0.019, -0.1], [0.019, 11.946, 0.12], [-0.1, 0.12, 11.969]], "sites_fractional": [["O", 0.5407, 0.3656, 0.8851], ["Si", 0.3204, 0.0953, 0.2612], ["O", 0.7469, 0.4511, 0.2871], ["O", 0.2453, 0.5356, 0.0306], ["Si", 0.5924, 0.8392, 0.0487], ["O", 0.8305, 0.4664, 0.0472], ["Si", 0.1417, 0.4533, 0.0222], ["O", 0.8826, 0.6755, 0.9969], ["O", 0.4333, 0.3253, 0.0628], ["Ga", 0.9778, 0.9625, 0.4729], ["O", 0.2066, 0.5313, 0.5754], ["O", 0.1853, 0.752, 0.6189], ["N", 0.5076, 0.6264, 0.3421], ["O", 0.8871, 0.0278, 0.033], ["O", 0.3589, 0.6674, 0.1589], ["O", 0.0403, 0.4048, 0.5661], ["O", 0.0185, 0.2081, 0.2238], ["O", 0.1305, 0.3688, 0.1281], ["Si", 0.7739, 0.2486, 0.4904], ["Si", 0.9925, 0.3354, 0.466], ["O", 0.1886, 0.7507, 0.0533], ["O", 0.68, 0.3743, 0.7303], ["O", 0.555, 0.7226, 0.5577], ["O", 0.3103, 0.6226, 0.7346], ["O", 0.1867, 0.1567, 0.822], ["Si", 0.6194, 0.6506, 0.8611], ["Si", 0.8711, 0.701, 0.4935], ["O", 0.0604, 0.5252, 0.7344], ["Si", 0.8332, 0.3303, 0.0294], ["Ga", 0.5728, 0.8757, 0.3066], ["O", 0.7693, 0.743, 0.5627], ["Si", 0.3933, 0.6906, 0.8121], ["O", 0.7272, 0.3674, 0.525], ["Ga", 0.5851, 0.5066, 0.278], ["Si", 0.9179, 0.5625, 0.064], ["O", 0.6661, 0.0338, 0.8716], ["N", 0.7469, 0.2197, 0.3523], ["Si", 0.1062, 0.8277, 0.9817], ["O", 0.0746, 0.0022, 0.1579], ["Si", 0.9456, 0.579, 0.6934], ["O", 0.3474, 0.2834, 0.8629], ["O", 0.6818, 0.5325, 0.883], ["O", 0.2481, 0.9117, 0.4928], ["Si", 0.3907, 0.9399, 0.7139], ["O", 0.6102, 0.7334, 0.9639], ["Si", 0.3757, 0.9336, 0.4615], ["O", 0.7467, 0.3178, 0.9259], ["Si", 0.8232, 0.8791, 0.3322], ["N", 0.5745, 0.3472, 0.2522], ["Si", 0.0537, 0.2575, 0.1005], ["Si", 0.2876, 0.6623, 0.0461], ["O", 0.9396, 0.4182, 0.37], ["O", 0.7136, 0.8153, 0.3323], ["O", 0.7594, 0.2828, 0.1362], ["N", 0.2453, 0.955, 0.7205], ["Si", 0.1971, 0.0243, 0.8304], ["Si", 0.1795, 0.8868, 0.6055], ["O", 0.9151, 0.8168, 0.4247], ["O", 0.3509, 0.7061, 0.9366], ["O", 0.055, 0.9295, 0.5968], ["O", 0.0365, 0.5339, 0.0158], ["O", 0.9026, 0.249, 0.5158], ["Si", 0.2207, 0.2925, 0.8313], ["O", 0.7176, 0.1303, 0.5309], ["O", 0.16, 0.3734, 0.9146], ["N", 0.4527, 0.8368, 0.4006], ["O", 0.0028, 0.8414, 0.0598], ["Si", 0.6643, 0.3998, 0.8611], ["O", 0.5106, 0.9299, 0.983], ["O", 0.8397, 0.612, 0.3991], ["Si", 0.9566, 0.9524, 0.1177], ["Si", 0.5403, 0.0341, 0.9006], ["Si", 0.4772, 0.2879, 0.1817], ["N", 0.1676, 0.9632, 0.9543], ["O", 0.6181, 0.0229, 0.3393], ["O", 0.049, 0.0501, 0.3826], ["O", 0.8464, 0.8577, 0.8667], ["O", 0.1507, 0.173, 0.051], ["O", 0.8936, 0.9083, 0.2273], ["Si", 0.7122, 0.3158, 0.2528], ["Si", 0.664, 0.6868, 0.6212], ["Si", 0.4856, 0.6746, 0.2005], ["Si", 0.131, 0.4504, 0.6495], ["O", 0.8967, 0.6602, 0.7829], ["O", 0.3581, 0.6666, 0.5161], ["O", 0.5531, 0.5729, 0.1434], ["O", 0.7063, 0.8982, 0.0701], ["O", 0.4506, 0.026, 0.7957], ["N", 0.9533, 0.2797, 0.0147], ["O", 0.4239, 0.9668, 0.5861], ["O", 0.1982, 0.3481, 0.7087], ["O", 0.0898, 0.2629, 0.4211], ["O", 0.6691, 0.7156, 0.7519], ["O", 0.0498, 0.7736, 0.873], ["Si", 0.4572, 0.279, 0.9359], ["Si", 0.1722, 0.0438, 0.0799], ["Ga", 0.7769, 0.9612, 0.9513], ["Si", 0.9162, 0.747, 0.8841], ["O", 0.9191, 0.5734, 0.2026], ["O", 0.287, 0.0258, 0.1495], ["O", 0.2159, 0.1625, 0.2964], ["O", 0.9633, 0.6507, 0.5758], ["N", 0.5359, 0.8037, 0.1725], ["O", 0.6682, 0.5541, 0.5996], ["O", 0.8582, 0.4808, 0.6673], ["Si", 0.0902, 0.1659, 0.3294], ["Si", 0.7137, 0.0856, 0.4], ["O", 0.4156, 0.8121, 0.7526], ["O", 0.4153, 0.1855, 0.2305], ["Si", 0.8665, 0.5153, 0.3112], ["Si", 0.7363, 0.4452, 0.634], ["Si", 0.267, 0.6456, 0.608], ["Si", 0.4694, 0.7054, 0.4541], ["O", 0.8232, 0.9969, 0.4077], ["O", 0.4997, 0.6146, 0.8189], ["O", 0.5031, 0.1538, 0.9556], ["O", 0.372, 0.0337, 0.3684]]}, "run_times": ["r²SCAN and HSE06 on the channel's crystal in our DFT code (8 atoms): 8 s on 16 vCPUs (Intel Xeon).", "melt, quench and vibrations of the glass with PET-MAD, 6 runs (117 atoms): 2,548 to 3,934 s each on 4 vCPUs (AMD EPYC).", "r²SCAN relaxation of the glass in our DFT code, 6 runs (117 atoms): 154 to 211 s each on 16 vCPUs (AMD EPYC).", "levels of the glass in our DFT code, once with HSE06 and twice with dielectric-dependent PBE0, 6 runs (117 atoms): 202 to 371 s each on 16 vCPUs (AMD EPYC).", "melt and quench of the insulator on the channel with PET-MAD, 10 runs (291 atoms): 1,149 to 1,743 s each on 16 vCPUs (AMD EPYC, Intel Xeon).", "r²SCAN relaxation of the stack in our DFT code, 10 runs (387 atoms): 165 to 654 s each on 16 vCPUs (AMD EPYC, Intel Xeon)."]}